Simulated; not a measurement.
{"title": "A matched pair for the selective deposition of Al₂O₃: AlMe₂(OiPr), with no inhibitor, on Cu(111) and on HfO₂", "precursor": "AlMe₂(OiPr) [isopropoxodimethylaluminium]", "series": ["Selective deposition: each precursor, with no inhibitor, on two surfaces. The first is bare Cu(111), and the second is amorphous HfO₂ with 6.7 OH per nm²", "Selective deposition: AlMe₂(OiPr) [isopropoxodimethylaluminium], with no inhibitor, on two surfaces. The first is bare Cu(111), and the second is each member in turn"], "method": "Plane-wave PAW DFT, on periodic slabs. Learned potentials quenched any glass and proposed the poses and paths, and r²SCAN+rVV10 refined the lowest, so it gives the structures, bond lengths and charges. The other functionals' energies are single points on those structures, with hybrids only where the slab has a gap. A lower pose or path may exist, and only a few sorts of first reaction were searched.", "known_errors": "Such calculations failed our test of whether they predict a measured selectivity. A kinetic rule, which we fixed beforehand, turned their energies into a call of growth on one surface, on the other, or with no selectivity. It was right for 22 of 50 published cases (44%), where always saying “no selectivity” is right for 25. Of the 25 selective cases it got 6 and had 3 backwards, and it called 9 of the other 25 selective. Where all the functionals agreed it was right for 19 of 38. On 24 further cases it got 11, as does that same guess. This tests the slabs, the energies and that rule together, and says nothing of any one energy's accuracy. The simpler comparisons of rates that are given here weren't tested themselves, and neither they nor the methods' agreement should be read as a forecast of whether or where a film grows. Each surface is one small, ideal patch, which is taken to stay as it is. A rate is that of the most reactive site that was found, however scarce, so a face with few such sites can seem as reactive as one with many. Steps, grain boundaries, dirt, later reactions, the precursor's decomposition in the gas and the growth of nuclei are left out, so a ratio of first steps' rates isn't a film's selectivity. This method's transition states missed our check against measurements: r²SCAN+rVV10 put 18 of 19, mostly of small molecules on silicon and metals, lower against the gas than experiments do, and was off by 0.38 eV on average (76% of their mean size, or 3.7 decades in a rate at 250 °C), and rev-vdW-DF2 by 0.30 eV (59%). A second check judged r²SCAN+rVV10's mean errors by pass marks that we fixed beforehand. Its measurements are mostly of small molecules, and its desorptions mostly of weakly bound ones, near 200 K. The 55 free-energy barriers to desorption from metals were 22% off, mostly too high, which passes, but is no better than guessing one value for all (rev-vdW-DF2 was 30% off, mostly too low, and misses). Without Au and Ag r²SCAN+rVV10's error is 32%, which would miss. The 31 on bare oxides and graphite were 18% off, which passes (rev-vdW-DF2 was 29% off, and misses). The 20 prefactors of desorption were 1.5 decades off, mostly too high, which only just passes, but is no better than guessing one value for all. The 16 free-energy barriers to a first reaction on metals were 26% off, mostly too low, which misses (rev-vdW-DF2 was 26% off, mostly too low, and misses). The 14 free-energy barriers to a layer's decomposition on metals were 51% off, mostly too high, which misses, and is no better than guessing one value for all (rev-vdW-DF2 was 50% off, and misses). The worst was four times too high, in a perfect layer that left its fragments no free site, and 3 more layers gave no value. The 10 chances that a precursor reacts at a collision were 4.2 decades off, too high in 8, which misses, and is no better than guessing one value for all (rev-vdW-DF2 was 4.0 decades off, too high in 8, and misses). About half of those references are our estimates from the dose that saturates a face, whereas the calculation is for its best site. The 12 chances that H₂ or CH₄ reacts at a collision with a metal were 1.6 decades off, too high in 12, which passes (rev-vdW-DF2 was 1.0 decades off, too high in 10, and passes). The 43 full layers' densities were 27% off, which misses. On metals the outcome was right for 42 of 43 molecules that react on heating, and 18 of 27 that leave whole, which misses. Another 5 of its slowest cases hadn't ended. No rate was checked for a precursor of Mo, Ru or Hf, on a native oxide, or for any precursor on a layer.", "definitions": "Energies are electronic ones, in eV, with no zero-point term. A binding energy, a top and a reaction energy count from the surface and the molecule apart, and are negative where they lie lower. A reaction's top is its highest saddle, or what stands in for one, and its products may lie higher still. Its barrier is that top above the whole molecule's bound state, as it's given. No barrier was searched between that state and the gas or a path's start, so the desorption barrier is taken as the binding's size. A reaction's values are those of the site where its path was followed, and its product may lie lower at another. A table of the fastest reaction's rates takes each method's own fastest at each temperature. A star marks what is bound to the surface, and ·H a molecule or ligand that has taken up a hydrogen.", "rates": {"about": "Rates are by transition-state theory, from each named method's energies on r²SCAN+rVV10's structures, with a value for each temperature. The spread is the range of the methods' logarithms. rev-vdW-DF2 and optB88-vdW are close kin, so their agreement shows little. Gases are ideal, with their translation, rigid rotation, symmetry number and spin. Calculated vibrations are r²SCAN+rVV10's harmonic ones, of the whole molecule and of the surface's light atoms that it engages. A small imaginary one counts as real, and any under 50 cm⁻¹ is raised to that. Estimated vibrations come from a rule of ours, which turns a gas's rigid motions into soft vibrations and is fitted to calculated ones, so their prefactors are only typical ones. On 919 calculated states, most of them outside that fit, it misses the free energy's thermal part by 12% on average (about 13-fold in a rate at 280 °C), and by far more with bulky ligands, so it's shifted to match a like calculated state where there is one. Every site is taken to cover 0.2 nm², to match the calculated one, to ignore its neighbours and to trap each molecule that strikes it while it's empty. Desorption follows from that by detailed balance. “At once” marks a constant over kT/h, about 10¹³ s⁻¹, where this theory fails and no spread is given. A reaction's rate is how fast an unreacted site is converted for good, if that were its only reaction. A product can fall back until its by-product leaves, or until a further step uses it up, which is assumed to take a second. Only the time that a site spends unreacted is counted, so a rate can exceed that step's. An H atom that splits off an arriving molecule on a metal is assumed not to return. The rate includes the wait for a molecule, so it can't exceed the collisions, and methods that all reach that limit may still differ on the barrier. Tunnelling, other conformers and a weakly bound molecule's free gliding are left out, so the spread isn't the whole error. These are single steps on an ideal face, and not rates of growth.", "celsius": [150, 250, 350], "pressures_Pa": {"precursor": 10}}, "surfaces": {"Cu(111)": {"is": "bare Cu(111)", "work_function_eV": {"r²SCAN+rVV10": 4.93}}, "HfO₂": {"is": "amorphous HfO₂ with 6.7 OH per nm²", "note": "This is one patch of 1.2 nm² of one glass, whose sites differ from each other and from other patches'.", "slab's_band_edges_from_the_vacuum_eV": {"r²SCAN+rVV10": {"highest_filled": -5.69, "lowest_empty": -1.4}, "HSE06-D3(BJ)": {"highest_filled": -6.39, "lowest_empty": -1.07}}}}, "precursor_on_the_clean_surfaces": {"Cu(111)": {"cell": "0.88 nm², 64 atoms before the gas, 4×4 k-points and 540 eV", "whole_molecule": {"held_by": "1 bond between its O and the face's Cu and 3 bonds between its Al and the face's Cu", "shortest_distances_Å": {"its O to the face's Cu": 2.02, "its Al to the face's Cu": 2.65}, "its_most_stretched_bond": "Al–O, by 6%", "bader_charge_of_the_bound_molecule_e": 0.03, "binding_energy_eV": {"r²SCAN+rVV10": -1.56, "rev-vdW-DF2": -1.14, "optB88-vdW": -1.29, "spread": "0.42 eV (27%)"}, "vibrations": "calculated", "desorption": {"log10_prefactor_per_second_at_250_C": 18.3, "log10_rate_constant_per_second": {"r²SCAN+rVV10": [0.4, 3.8, 6.1], "rev-vdW-DF2": [5.3, 7.8, 9.5], "optB88-vdW": [3.6, 6.4, 8.3], "spread": [4.9, 4.0, 3.4]}}}, "fastest_reaction_by_r²SCAN+rVV10_at_250_C": {"equation": "AlMe₂(OiPr) → C₅H₁₂AlO* + H*, by C–H scission", "doubts": ["Some of these results are doubtful; see the notes after them."], "sort": "scission of one of its C–H bonds", "lengths_at_its_top_Å": {"C–H, parting": 1.71}, "bader_charge_of_the_gas's_atoms_at_its_end_e": 0.25, "barrier_eV": {"r²SCAN+rVV10": 0.81, "rev-vdW-DF2": 0.79, "optB88-vdW": 0.86, "spread": "0.07 eV (9%)"}, "top_eV": {"r²SCAN+rVV10": -0.74, "rev-vdW-DF2": -0.35, "optB88-vdW": -0.43, "spread": "0.39 eV (53%)"}, "reaction_energy_eV": {"r²SCAN+rVV10": -0.97, "rev-vdW-DF2": -0.57, "optB88-vdW": -0.64, "spread": "0.40 eV (41%)"}, "vibrations": "calculated", "log10_prefactor_per_second_at_250_C": 12.8, "notes_on_the_results": {"doubts": ["By r²SCAN+rVV10 at 250 °C its H could return within a second, so its rate holds only if that H is carried off."]}}, "log10_rate_of_the_fastest_reaction_per_site_per_second": {"r²SCAN+rVV10": [4.3, 4.3, 4.3], "rev-vdW-DF2": [3.9, 3.1, 2.4], "optB88-vdW": [4.0, 3.7, 3.0], "spread": [0.4, 1.2, 1.9]}, "other_reactions": [{"equation": "AlMe₂(OiPr) → AlMe(OiPr)* + Me*", "r²SCAN+rVV10": {"top_eV": -1.24, "reaction_energy_eV": -1.48}, "notes_on_the_results": {"doubts": ["At 250 °C its product mostly falls back."]}}, {"equation": "AlMe₂(OiPr) → AlMe₂* + OiPr*", "r²SCAN+rVV10": {"top_eV": -0.79, "reaction_energy_eV": -0.96}, "notes_on_the_results": {"doubts": ["At 250 °C its product mostly falls back."]}}]}, "HfO₂": {"cell": "1.19 nm², 105 atoms before the gas, 1×1 k-points and 540 eV", "doubts": ["Some of these results are doubtful; see the notes after them."], "whole_molecule": {"held_by": "1 bond between its Al and the face's O and 1 bond between its O and the face's Hf", "shortest_distances_Å": {"its Al to the face's O": 1.85, "its O to the face's Hf": 2.2}, "its_most_stretched_bond": "Al–O, by 7%", "bader_charge_of_the_bound_molecule_e": 0.08, "binding_energy_eV": {"r²SCAN+rVV10": -2.75, "rev-vdW-DF2": -2.3, "optB88-vdW": -2.66, "HSE06-D3(BJ)": -2.84, "ωB97M-V": -2.9, "spread": "0.60 eV (22%)"}, "vibrations": "calculated", "desorption": {"log10_prefactor_per_second_at_250_C": 20.9, "log10_rate_constant_per_second": {"r²SCAN+rVV10": [-10.6, -4.5, -0.5], "rev-vdW-DF2": [-5.2, -0.2, 3.2], "optB88-vdW": [-9.5, -3.6, 0.3], "HSE06-D3(BJ)": [-11.6, -5.4, -1.2], "ωB97M-V": [-12.3, -6.0, -1.7], "spread": [7.1, 5.8, 4.9]}}}, "fastest_reaction_by_r²SCAN+rVV10_at_250_C": {"equation": "O–H* + AlMe₂(OiPr) → O–AlMe₂* + iPrOH", "sort": "exchange of its OiPr with the face's O–H", "lengths_at_its_top_Å": {"O–H, parting": 1.23, "H–O, forming": 1.19, "Al–O, forming": 1.83}, "barrier_eV": {"r²SCAN+rVV10": 0.47, "rev-vdW-DF2": 0.3, "optB88-vdW": 0.46, "HSE06-D3(BJ)": 0.48, "ωB97M-V": 0.73, "spread": "0.43 eV (91%)"}, "top_eV": {"r²SCAN+rVV10": -2.28, "rev-vdW-DF2": -2.0, "optB88-vdW": -2.19, "HSE06-D3(BJ)": -2.36, "ωB97M-V": -2.17, "spread": "0.36 eV (16%)"}, "reaction_energy_with_the_by_product_in_the_gas_eV": {"r²SCAN+rVV10": -1.69, "rev-vdW-DF2": -1.48, "optB88-vdW": -1.57, "HSE06-D3(BJ)": -1.83, "ωB97M-V": -1.68, "spread": "0.35 eV (21%)"}, "desorption_barrier_of_the_by_product_eV": {"r²SCAN+rVV10": 0.6, "rev-vdW-DF2": 0.53, "optB88-vdW": 0.64, "HSE06-D3(BJ)": 0.53, "ωB97M-V": 0.51, "spread": "0.13 eV (22%)"}, "vibrations": "calculated", "log10_prefactor_per_second_at_250_C": 12.8}, "log10_rate_of_the_fastest_reaction_per_site_per_second": {"r²SCAN+rVV10": [4.4, 4.3, 4.3], "rev-vdW-DF2": [4.4, 4.3, 4.3], "optB88-vdW": [4.4, 4.3, 4.3], "HSE06-D3(BJ)": [4.4, 4.3, 4.3], "ωB97M-V": [4.1, 4.3, 4.3], "spread": [0.3, 0.0, 0.0]}, "other_reactions": [{"equation": "AlMe₂(OiPr) → AlMe(OiPr)* + Me*", "r²SCAN+rVV10": {"top_eV": -1.98, "reaction_energy_eV": -2.3}, "notes_on_the_results": {"doubts": ["At 250 °C its product mostly falls back."]}}, {"equation": "O–H* + AlMe₂(OiPr) → O–AlMe(OiPr)* + CH₄", "r²SCAN+rVV10": {"top_eV": -1.82, "reaction_energy_with_the_by_product_in_the_gas_eV": -3.24, "the_same_with_the_product_settled_to_a_lower_form_which_the_rates_do_not_use_eV": -3.91}}], "notes_on_the_results": {"doubts": ["The face has rearranged under the bound molecule, in that 2 of its Hf–O bonds parted. The binding includes that, and no barrier to it was searched for."]}}}, "comparison": {"about": "These are calculated steps on ideal slabs, and no forecast of whether or where a film grows, even where the methods agree. A rule that we built on such steps called 22 of 50 published cases of selective deposition rightly (44%), where always saying “no selectivity” gets 25. What follows comes from the same states as the rates above. The precursor's uptake is how often an empty site gains it for at least a second. Where the bound molecule stays that long, every collision is assumed to count, less any that a calculated saddle before that state turns back. Otherwise it's the collisions times the chance of its likeliest reaction that leaves its central atom there. It has a range where a product can fall back or carry that atom off, or where the whole molecule, if it ignored its neighbours, would fill most sites but leaves within a second, as the further step that uses that state up takes a second or no time. Where r²SCAN+rVV10 has a by-product leave within that second, its calculated exit is the further step, and gives no range.", "log10_of_the_precursor's_uptake_on_Cu(111)_over_that_on_HfO₂": {"r²SCAN+rVV10": [0.0, 0.0, 0.0], "rev-vdW-DF2": [-0.4, "-1.3 to -0.1", "-1.9 to -0.4"], "optB88-vdW": [-0.1, -0.6, "-1.3 to -0.2"], "spread": [0.4, 1.3, 1.9]}, "at_250_C": "By r²SCAN+rVV10, on Cu(111) the precursor is taken up by reacting (AlMe₂(OiPr) → C₅H₁₂AlO* + H*, by C–H scission), at about 10^4 s⁻¹. On Cu(111) that holds only if the H that it loses doesn't return. On HfO₂ the precursor binds by 2.8 eV and stays, and is assumed to be taken up at every collision, which is an upper limit, as any barrier on its way in is left out. On HfO₂ the face has to rearrange to reach its bound state. Its calculated uptake is within tenfold on the two by r²SCAN+rVV10 and optB88-vdW, but left undecided between the two by rev-vdW-DF2. It's over 1 s⁻¹ on both by all 3 methods."}, "run_times": {"about": "Measured hours of all the calculations that this pair draws on, most of which other records share. A card is a GPU.", "programs": ["dft", "dft", "PET-MAD-S 1.6.0", "simple-dftd3 1.7"], "r²SCAN+rVV10": {"core_hours": 496.89}, "rev-vdW-DF2": {"core_hours": 57.88}, "optB88-vdW": {"core_hours": 55.48}, "HSE06-D3(BJ)": {"core_hours": 77.05, "card_hours": 0.01}, "ωB97M-V": {"core_hours": 120.18, "card_hours": 0.02}, "searches, and other runs": {"core_hours": 214.29, "card_hours": 0.12}}}